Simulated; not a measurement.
{"formula": "NbNiAuAl", "space_group": "P4mm", "property": "Bader charges", "method": {"name": "r²SCAN, with Bader's analysis of the density", "program": "our DFT code", "known_error": "In our tests on over 100 crystals, our DFT code's and VASP's mean charges of an element differed by 0.01 e in the median, and by about 0.3 e at most, in perchlorates, where our DFT code's match a calculation with all the electrons."}, "notes": ["A Bader charge is not an oxidation state: in a salt it's usually smaller, and in an alloy it also counts how the atoms share the space.", "Our own script averages the atoms' charges, and gives any maximum of the density on a bond between two like atoms of a non-metal or metalloid to those atoms.", "Electrons between the atoms, as in an electride, count as an atom's unless the density has a maximum there.", "The values leave out spin–orbit coupling."], "structure": {"cell": {"a": 2.897, "c": 7.027}, "sites": [["Nb", "1a", 0, 0, 0], ["Ni", "1b", 0.5, 0.5, 0.2511], ["Au", "1b", 0.5, 0.5, 0.6956], ["Al", "1a", 0, 0, 0.4375]], "relaxed_in": "r²SCAN", "starting_structure": "a calculated one from the Alexandria database"}, "values": {"mean_charges_e": {"Nb": 0.95, "Ni": -1.51, "Au": -1.27, "Al": 1.83}, "mean_basin_volumes_Å3": {"Nb": 14.7, "Ni": 16.5, "Au": 21.5, "Al": 6.2}}, "ground_state": {"method": "r²SCAN", "program": "our DFT code", "energy_above_hull_meV_per_atom": 80, "magnetic_order": "none"}, "run_times": {"this_property": ["Our DFT code, r²SCAN single point with Bader charges (4 atoms, 3,468 k-points): 16 s on 4 vCPUs (AMD EPYC)."]}}